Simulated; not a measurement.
{"formula": "AgIn3As2S2", "space_group": "P-4m2", "property": "band gap", "method": {"name": "HSE06, without phonons or spin–orbit coupling, but for the values that name the coupling", "program": "dft", "known_error": "In our tests on 80 compounds of Cu or Ag, HSE06 missed the measured gap by 0.35 eV on average, and was usually too narrow."}, "notes": ["The change that spin–orbit coupling makes to the gap is from HSE06 made self-consistent with it."], "values": {"band_gap_eV": 0.68, "gap_type": "direct", "valence_top_at": "Γ", "conduction_bottom_at": "Γ", "least_direct_gap_eV": 0.68, "band_gap_with_spin_orbit_eV": 0.62, "least_direct_gap_with_spin_orbit_eV": 0.62}, "structure": {"cell": {"a": 4.204, "c": 11.838}, "sites": [["Ag", "1a", 0, 0, 0], ["In", "1d", 0, 0, 0.5], ["In", "2f", 0.5, 0.5, 0.2386], ["As", "2g", 0, 0.5, 0.3689], ["S", "2g", 0, 0.5, 0.8788]], "relaxed_in": "r²SCAN+rVV10", "starting_structure": "a calculated one, made by putting other elements into a structure from the Materials Project or the Crystallography Open Database and relaxing it with the learned potential PET-OMat"}, "ground_state": {"method": "r²SCAN+rVV10", "program": "dft", "energy_above_hull_meV_per_atom": 42, "band_gap_eV": 0.18, "magnetic_order": "none"}, "run_times": {"this_property": ["HSE06 single point, 4 runs (8 atoms): from 40 s to 62 s (both of those: 147 k-points) on 16 vCPUs, summing to 3.1 min.", "HSE06 single point with band energies, 2 runs (8 atoms): 51 s (72 k-points, bands at 3 k-points) and 1.9 min (147 k-points, bands at 5 k-points) on 16 vCPUs (AMD EPYC).", "r²SCAN+SOC single point with band energies (8 atoms, 72 k-points, with a search for the band edges): 60 s on 16 vCPUs (AMD EPYC).", "HSE06+SOC single point (8 atoms, 72 k-points): 5.1 min on 16 vCPUs (AMD EPYC).", "HSE06+SOC single point with band energies (8 atoms, 72 k-points, bands at 3 k-points): 5.0 min on 16 vCPUs (AMD EPYC).", "r²SCAN single point, 2 runs (8 atoms): 6 s (50 k-points) and 13 s (196 k-points) on 4 vCPUs (AMD EPYC).", "r²SCAN single point with band energies, 3 runs (8 atoms, 128 k-points): from 6 s (bands at 3 k-points) to 26 s (bands at 85 k-points) on 4 vCPUs (AMD EPYC), summing to 40 s.", "Together these used 4.6 vCPU-hours."]}}